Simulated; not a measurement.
{"formula": "Ba2N2Te", "space_group": "C2/c", "property": "altermagnetism and spin splitting", "method": {"name": "r²SCAN+rVV10", "program": "dft", "known_error": "Its classing of a given order agreed with a second analysis for all 137 antiferromagnets in our tests, so it is as sure as the calculated order and structure."}, "notes": ["In the calculated order, spins are parallel out to 1.23 Å, and opposed in all of the N–N pairs at 3.77 Å and in half at 4.18 Å. The real crystal's pattern can be another.", "The values leave out spin–orbit coupling.", "The remaining notes are on the crystal's structure and ground state.", "r²SCAN+rVV10 can choose the wrong magnetic order, or give one to a crystal that really has none."], "caution": "The crystal's structure or ground state is in some doubt; see the notes after the results.", "structure": {"cell": {"a": 15.527, "b": 4.64, "c": 7.941, "beta": 101.88}, "sites": [["Ba", "8f", 0.1413, 0.2161, 0.1394], ["N", "8f", 0.2312, 0.3524, 0.5263], ["Te", "4e", 0, 0.7195, 0.25]], "relaxed_in": "r²SCAN+rVV10", "starting_structure": "a calculated one from the Alexandria database"}, "values": {"is_altermagnet": false, "largest_spin_moment_within_a_sphere_μB": 0.24, "best_other_order_less_best_altermagnet_meV_per_magnetic_atom": -54}, "ground_state": {"method": "r²SCAN+rVV10", "program": "dft", "energy_above_hull_meV_per_atom": 78, "magnetic_order": "antiferromagnetic"}, "notes_on_the_results": {"notes": ["It isn't an altermagnet, since a translation takes one spin's atoms to the other's, which makes the two spins' bands the same at every k-point. Of the orders that were searched, the best altermagnet lies 54 meV per N higher. That compares the best order of each sort on the structure and k-points of the search's rougher runs, and so leaves out what each gains by relaxing.", "The remaining notes are on the crystal's structure and ground state.", "In its magnetic order, a distortion shifts atoms by up to 0.01 Å, which is averaged out in the structure that is given.", "Where a spin is spread over several atoms, as here, the gap in r²SCAN+rVV10 was typically about half of HSE06's in our tests."]}}